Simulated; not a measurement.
{"formula": "MoCoP", "space_group": "Pnma", "property": "surface energy and work function", "of": {"face": "(0 0 1)", "termination": "Mo, with P at 0.34 Å beneath it as cut"}, "method": {"name": "r²SCAN on a slab", "program": "dft", "known_error": "In our r²SCAN tests on four faces of Fe and Ni, work functions were 0.25 to 1.0 eV too low, and Fe's mean surface energy matched measurement; other magnets' are untested."}, "notes": ["The slab was started in the crystal's magnetic order, and no other was tried at the face.", "The surface stress is rough: in our test on one face of a metal, it went from 0.8 to 1.9 N/m with the mesh and the thickness.", "The moments are sizes, for each element's outermost atoms, however deep those lie. Each is within a sphere whose radius is about 0.4 of its atom's shortest bond, so a change in that bond at the face changes the value by that alone.", "The cut breaks 27.9 Mo–Co (2.73 to 2.74 Å), 18.6 Mo–P (2.61 Å), 9.3 Co–P (2.22 Å) and 9.3 Mo–Mo (3.09 Å) bonds per nm², for the two new faces together.", "The slab is bare and stoichiometric. A learned potential (PET-OMat) chose its cut and starting positions, from which r²SCAN relaxed it. A reconstruction may have been missed, and no other thickness was tried."], "caution": "The crystal's structure or ground state is in some doubt; see the notes after the results.", "values": {"surface_energy_J_per_m2": 2.53, "work_function_eV": 4.15, "tensile_surface_stress_averaged_over_directions_N_per_m": 2.2, "outer_atoms_move_out_from_slab_middle_A": {"Mo": -0.17}, "moment_within_spheres_of_topmost_atoms_μB": {"Co": 1.04}, "their_moment_within_spheres_in_the_crystal_μB": {"Co": 0.38}}, "structure": {"cell": {"a": 5.791, "b": 3.71, "c": 6.676}, "sites": [["Mo", "4c", 0.0315, 0.25, 0.1694], ["Co", "4c", 0.1396, 0.25, 0.5668], ["P", "4c", 0.2674, 0.25, 0.8808]], "relaxed_in": "r²SCAN", "starting_structure": "a calculated one from the Materials Project", "slab": {"atoms": 24, "thickness_A": 13.4, "surface_cell": {"a": 3.71, "b": 5.79, "gamma": 90.0}}}, "ground_state": {"method": "r²SCAN", "program": "dft", "energy_above_hull_meV_per_atom": 0, "magnetic_order": "ferromagnetic", "kind_of_order_is_decided_in_this_method": false}, "notes_on_the_results": {"notes": ["The remaining notes are on the crystal's structure and ground state.", "The magnetic order is undecided, since the lowest states are too close to rank with confidence. DFT often gives a metal weak moments that the real one lacks, so this one's may not be real."]}, "run_times": {"this_property": ["The learned potential PET-OMat, first guess at the structure, which DFT may not use (12 atoms): 11 s on 4 vCPUs (Intel Xeon).", "The learned potential PET-OMat, screening and relaxations of candidate slabs, 3 runs (at most 96 atoms): from 46 s (1 face) to 2.3 min (13 faces) on 16 vCPUs, summing to 4.1 min.", "r²SCAN relaxation in a fixed cell, 3 runs (spin-polarised, cell with vacuum): from 1.7 min (24 atoms, 60 k-points, 7 steps) to 5.4 min (60 atoms, 24 k-points, 6 steps) on 16 vCPUs (AMD EPYC), summing to 9.3 min.", "r²SCAN single point, 6 runs (spin-polarised): from 30 s (12 atoms, 1,620 k-points) to 3.6 min (60 atoms, 54 k-points, cell with vacuum) on 16 vCPUs (AMD EPYC), summing to 8.9 min.", "Together these used 6.0 vCPU-hours.", "These runs were for 3 cuts of its faces together."]}}